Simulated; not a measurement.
{"formula": "ScZr4Rh", "space_group": "C2/m", "property": "electric field gradients and quadrupole couplings", "method": {"name": "r²SCAN", "program": "dft", "known_error": "In our tests on 74 crystals, 83 quadrupole couplings of various elements lay typically 10% from the measured ones, and within 25% four times in five, though small ones can be far off."}, "notes": ["The gradients are for atoms at rest. Vzz is the tensor's principal value of largest size. A coupling is the size of eQVzz/h, for the isotope's tabulated quadrupole moment Q (Stone, IAEA, INDC(NDS)-0833, 2021). A site's number counts its element's sites in the structure's order."], "caution": "Some of these results are doubtful; see the notes after them.", "structure": {"cell": {"a": 10.42, "b": 4.892, "c": 5.991, "beta": 123.64}, "sites": [["Sc", "2a", 0, 0, 0], ["Zr", "4i", 0.2928, 0, 0.6532], ["Zr", "4i", 0.3507, 0, 0.1924], ["Rh", "2c", 0, 0, 0.5]], "relaxed_in": "r²SCAN", "starting_structure": "a calculated one from the Alexandria database"}, "values": {"sites": {"Sc": {"Vzz_1e21_V_per_m2": -1.16, "asymmetry": 0.22, "Vzz_axis": "at 81° to its shortest bond (to Rh)", "isotope": "45Sc", "quadrupole_coupling_size_MHz": 6.17, "highest_NQR_line_MHz": 1.32}, "Zr1": {"Vzz_1e21_V_per_m2": -5.74, "asymmetry": 0.23, "isotope": "91Zr", "quadrupole_coupling_size_MHz": 24.4, "highest_NQR_line_MHz": 7.26}, "Zr2": {"Vzz_1e21_V_per_m2": -7.4, "asymmetry": 0.88, "isotope": "91Zr", "quadrupole_coupling_size_MHz": 31.5, "highest_NQR_line_MHz": 8.5}, "Rh": {"Vzz_1e21_V_per_m2": 6.38, "asymmetry": 0.4}}}, "ground_state": {"method": "r²SCAN", "program": "dft", "energy_above_hull_meV_per_atom": 94, "magnetic_order": "none"}, "notes_on_the_results": {"notes": ["At Zr1, Zr2 and Rh, a coarser mesh of k-points may change the gradient by up to a quarter, or by 0.04 × 10²¹ V/m² where it is small.", "Where the asymmetry is near 1, Vzz's sign and axis say little."]}, "run_times": {"this_property": ["r²SCAN single point with electric field gradients, 2 runs (6 atoms): 13 s (1,617 k-points) and 26 s (3,200 k-points) on 16 vCPUs (AMD EPYC)."]}}